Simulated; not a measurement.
{"property": "capture of carriers at a defect's level", "host": "zinc-blende GaAs", "formula": "GaAs", "space_group": "F-43m", "defect": "C on a site of As next to a vacancy of As", "symbol": "C_As–v_As", "level": "(0/-1)", "series": ["Capture at the levels of C_As–v_As in zinc-blende GaAs", "Capture at the (0/-1) level of C_As in zinc-blende GaAs, alone and with a neighbouring defect", "Capture at the (0/-1) level of v_As in zinc-blende GaAs, alone and with a neighbouring defect"], "method": "Every value is calculated by DFT, and not measured, in our plane-wave PAW DFT code. Each is under its method's name: the screened hybrid HSE06; DD-r²SCAN, which is r²SCAN with a share of 1/ε∞ = 0.086 of unscreened exact exchange; the middle-range hybrid HISS; or plain r²SCAN, whose gap is too narrow. The cell has 216 sites, on r²SCAN's lattice, with one mean-value k-point and smooth cutoffs centred on 390 eV (HSE06, DD-r²SCAN, HISS and r²SCAN). The defect's runs and the band edges take large frozen cores for As. Each charge's start came from a search of many sites, shapes and spins in r²SCAN and HSE06, on an earlier build. HSE06 relaxed those starts. To find two states that a downhill path joins, one charge's structure is then given the other charge and relaxed. Each method relaxed both states at those spins, and followed each along the line through the minima, with closed shells kept unpolarised. Lower electronic states were searched for at both minima's structures, and not at the other points. The points take a looser SCF tolerance than the default, which moved a test's energy by under 0.2 meV. Where the carrier leaves its orbital on the defect, the difference of the two curves is extended as a straight line. Levels have Kumagai and Oba's correction (Phys. Rev. B 89, 195205), and count from that method's own band edges. The ions beyond the cell are added, as a second vibration that a point charge displaces, to the relaxation energies, Huang–Rhys factors, light, barriers and cross-sections. Cross-sections follow Alkauskas, Yan and Van de Walle (Phys. Rev. B 90, 075202), on each method's anharmonic curves. All take HSE06's electron–phonon coupling with the bands within 26 meV of the edge, uncorrected for the cell's charge, and a point charge's Sommerfeld factor at HSE06's harmonic mean mass. That analysis is by our own code. There is no spin–orbit coupling, dispersion term, vibrational entropy or narrowing of the gap by vibrations.", "lab_check": {"result": "This kind missed most of the marks that were set before it was compared with measurements. Only its levels passed. The figures are HSE06's, mostly for Si, Ge and GaN, and no gate oxide or silicon nitride was checked.", "levels": "Passed in HSE06 and DD-r²SCAN, and missed in the other two. 55 of 57 were found, and missed by 0.13 eV on average (10% of the gap), and by up to 0.67. DD-r²SCAN's missed by 0.13, HISS's by 0.18 and r²SCAN's by 0.28. Differences within a host missed by 0.14 eV, which is 90% of their mean size, though those over 0.2 eV had the right sign in 93% of pairs. The only three in oxides (Ga₂O₃ and ZnO) were all about 0.4 eV too shallow (34 to 71% of their depth). HSE06's gaps of GaN and AlN are 8% too narrow, and the other hybrids' 5 to 16% too wide. Oxides' gaps may be further off.", "relaxation_energies": "Missed. 20 were too large by 0.17 eV on average (53% of the measured mean), as an offset and not a factor, and the other hybrids' were larger still. In GaN about 0.07 eV of that comes from how the measured ones are defined. Changes within a host were good to 28%, and those over 0.1 eV had the right sign in 96% of pairs. Ten phonon energies were 37% too low, largely as they leave out the ions beyond the cell.", "light": "Missed. All 16 energies were too low, by 0.45 eV on average (17%; DD-r²SCAN's missed by 12% and HISS's by 11%) and by up to 1.3 in ZnO, though changes over 0.2 eV within a host all had the right sign. Ten widths in GaN were within 11% on average, but their order was unreliable.", "cross_sections": "Missed badly. 30 of 44 got a value. The 16 that release under three times their relaxation energy were off by a median factor of 10, and by up to 10⁵. The other 14 were off by a median factor of about 6,000, and by up to 10¹⁰ or more, nearly all too low, as were all 7 at attractive centres.", "barriers": "Missed. The cross-sections' own had a value for only 11, which missed by 0.02 eV on average, or as much as their size. Of the 16 classical barriers on the curves, 8 were under 0.1 eV, and the rest were 0.12 to 2.3 eV. So a high barrier or a small cross-section here doesn't show that the real capture is slow."}, "known_error": "A random sample, of 69 levels of 25 defects, was repeated in HSE06 in a cell about twice as large, at one k-point. In gaps over 2 eV the levels moved by 0.3% of the gap on average, the relaxation energies by 1.5% of their mean and the barriers by 5% of theirs. In narrower gaps those were 1.3%, 7% and 27%, the last mostly in a few cases. Cross-sections typically moved under twofold, but at worst by over 10⁵ (in Ge). By the later, fuller set of those repeats, about one in nine distances between the minima, and one in seven Huang–Rhys factors, moved by 10% or more. Searching 26 crossings in all coordinates changed their barriers by about 20% of their mean, and lowered 5 by over 0.1 eV. In a small cell, VASP's HSE06 repeated 172 sums of the two relaxation energies to 0.3% of their mean in the wider gaps, and to 0.5% in the narrower. In one more it ended in another electronic state, and was 55% higher. A barrier that rests on an extended curve is rough. Searching 61 defects again, with three times the random moves, found a lower state at 7 of their 183 stable charges (4%).", "definitions": "Q is the mass-weighted distance along the straight line from the higher charge's minimum (x = 0) to the lower's (x = 1). A charge's relaxation energy is its energy at the other's structure above its own minimum. Its phonon energy is from the cell's curvature along Q about that minimum, and its Huang–Rhys factor counts the phonons in its relaxation. A barrier on the curves is the least classical energy at which the two states meet, with the carrier at its band's edge. Tunnelling or a crossing off the line can make a real activation energy far lower, and a repulsive centre's field adds to it. Marcus's is (released − λ)²/4λ, for the mean relaxation energy λ, where the two are within twofold. A capture is inverted if it releases more than the final charge's relaxation energy. Light's energies are vertical ones, between the level and that band's edge. They're given where they lie in the gap and both charges keep the carrier on the defect, and don't show that it glows. A width is at half height, for a Gaussian. It takes one vibration along the line for all those in the cell, and so is narrower than they would give wherever soft and stiff ones both take part. A cross-section is for direct capture by many phonons alone, into one final structure, and is the coefficient over √(3kT/m), with the density-of-states mass. It leaves out capture through excited or hydrogen-like states, other vibrations, Auger capture and light, so a real one can be far larger. The carrier is taken to be in its band, though many oxides trap holes by themselves. A host's atom between the sites, with an empty site beside it, has sometimes just swung aside by about 1 Å, with its bonds whole. A small v is a vacancy.", "notes_with_values_in_HSE06_unless_they_name_another_method": ["Some of these results are doubtful; see the notes after them."], "band_gap_eV": {"HSE06": 1.35, "DD-r²SCAN": 1.35, "HISS": 1.72, "r²SCAN": 0.96}, "level_above_valence_band_eV": {"HSE06": 1.12, "DD-r²SCAN": 1.07, "HISS": 1.36, "r²SCAN": 0.84}, "distance_between_the_minima_u½Å": {"HSE06": 5.35, "DD-r²SCAN": 5.24, "HISS": 4.9, "r²SCAN": 5.32}, "longest_move_of_an_atom_Å": {"HSE06": 0.59, "DD-r²SCAN": 0.58, "HISS": 0.54, "r²SCAN": 0.58}, "part_of_each_relaxation_energy_from_ions_beyond_the_cell_eV": 0.01, "states": [{"charge": 0, "net_spin_μB": 0, "structure_in_HSE06": "One C lies on a 4-fold site of As, with 4 Ga at 1.97 to 2.07 Å. A 4-fold site of As is empty, 4.08 Å from the C.", "relaxation_energy_eV": {"HSE06": 0.38, "DD-r²SCAN": 0.38, "HISS": 0.43, "r²SCAN": 0.34}, "phonon_energy_meV": {"HSE06": 12, "DD-r²SCAN": 12, "HISS": 13, "r²SCAN": 11}, "Huang_Rhys_factor": {"HSE06": 32.0, "DD-r²SCAN": 31.0, "HISS": 33.0, "r²SCAN": 30.0}}, {"charge": -1, "net_spin_μB": 1, "structure_in_HSE06": "One C lies on a 4-fold site of As, with 4 Ga at 1.98 to 2.07 Å. A 4-fold site of As is empty, 4.08 Å from the C. Of the host's other atoms, these have drawn together: Ga–Ga from 4.01 to 2.84 Å.", "relaxation_energy_eV": {"HSE06": 0.46, "DD-r²SCAN": 0.47, "HISS": 0.47, "r²SCAN": 0.44}, "phonon_energy_meV": {"HSE06": 12, "DD-r²SCAN": 13, "HISS": 14, "r²SCAN": 12}, "Huang_Rhys_factor": {"HSE06": 36.0, "DD-r²SCAN": 37.0, "HISS": 34.0, "r²SCAN": 36.0}}], "electron_capture": {"reaction": "C_As–v_As(0) + e⁻ → C_As–v_As(-1)", "centre": "neutral", "energy_released_eV": {"HSE06": 0.23, "DD-r²SCAN": 0.28, "HISS": 0.36, "r²SCAN": 0.12}, "barrier_on_the_curves_eV": {"HSE06": 0.03, "DD-r²SCAN": 0.02, "HISS": 0.01, "r²SCAN": 0.06}, "Marcus's_barrier_eV": {"HSE06": 0.02, "DD-r²SCAN": 0.01, "HISS": 0.0, "r²SCAN": 0.05}, "absorbed_light_that_frees_the_carrier_eV": {"HSE06": 0.61, "DD-r²SCAN": 0.66, "HISS": 0.79, "r²SCAN": 0.46}, "direct_multiphonon_cross_section_at_300_K_cm²": {"HSE06": 1.1e-15, "DD-r²SCAN": 1.6e-15, "HISS": 3.3e-15, "r²SCAN": 2.4e-16}, "its_range_among_the_hybrids_in_decades": 0.5, "in_HSE06": {"coupling_eV_per_u½Å": 0.0094, "coupling_taken_at": "C_As–v_As(-1)", "Sommerfeld_factor_at_300_K": 1.0, "coefficient_at_300_K_cm³_per_s": 5.1e-08, "cross_section_cm²": {"150 K": 6.9e-16, "450 K": 1.1e-15}, "its_activation_energy_near_300_K_eV": 0.0}}, "hole_capture": {"reaction": "C_As–v_As(-1) + h⁺ → C_As–v_As(0)", "centre": "attractive", "energy_released_eV": {"HSE06": 1.12, "DD-r²SCAN": 1.07, "HISS": 1.36, "r²SCAN": 0.84}, "barrier_rests_on_an_extended_curve_in": "HSE06 and HISS", "barrier_on_the_curves_eV": {"HSE06": "1.2 to 1.8, by where the extension begins", "DD-r²SCAN": "not found, as the level stops moving", "HISS": 1.82, "r²SCAN": "not found, as the level stops moving"}, "Marcus's_barrier_eV": {"HSE06": 0.29, "DD-r²SCAN": 0.24, "HISS": 0.47, "r²SCAN": 0.13}, "emitted_light_eV": {"HSE06": 0.74, "DD-r²SCAN": 0.69, "HISS": 0.93, "r²SCAN": 0.5}, "its_width_at_0_K_eV": {"HSE06": 0.13, "DD-r²SCAN": 0.13, "HISS": 0.16, "r²SCAN": 0.12}, "doubts_on_the_cross_section": "An attractive centre often captures much faster through its hydrogen-like states.", "direct_multiphonon_cross_section_at_300_K_cm²": {"HISS": "under 1e-24"}, "in_HSE06": {"coupling_eV_per_u½Å": 0.016, "coupling_taken_at": "C_As–v_As(-1)", "Sommerfeld_factor_at_300_K": 4.5}}, "agreement_between_methods": {"the_level_lies": {"in the gap's upper half": "HSE06, DD-r²SCAN, HISS and r²SCAN"}, "the_electron's_capture_is": {"not inverted": "HSE06, DD-r²SCAN, HISS and r²SCAN"}, "the_hole's_capture_is": {"inverted": "HSE06, DD-r²SCAN, HISS and r²SCAN"}, "range_of_λ_among_the_hybrids_as_percent_of_its_mean": 7}, "atoms_in_HSE06": {"orbital_that_takes_the_carrier": "By Löwdin's projections at x = 0.4 and one k-point, which can make like atoms differ, it has 42% on Ga7 (mostly p), and 15% on the half of the atoms that is furthest from the defect.", "bonds_and_near_distances_that_change_most_Å_from_0_to_-1": ["Ga7–Ga2 4.068 → 3.509", "Ga7–Ga3 4.077 → 3.561", "Ga7–Ga1 4.704 → 4.221", "Ga3–Ga2 2.941 → 2.841", "Ga7–As3 2.405 → 2.492", "Ga7–As1 2.401 → 2.483", "Ga7–As2 2.408 → 2.488", "As1–Ga8 2.510 → 2.477", "As1–Ga4 2.544 → 2.512"], "shortest_distances_between_a_vacancy's_neighbours_Å": ["Ga–Ga 2.94 → 2.84 (4.01 in the perfect crystal)", "Ga–Ga 4.07 → 3.51 (4.01 in the perfect crystal)", "Ga–Ga 4.08 → 3.56 (4.01 in the perfect crystal)", "Ga–Ga 4.17 → 4.16 (4.01 in the perfect crystal)", "Ga–Ga 4.41 → 4.38 (4.01 in the perfect crystal)", "Ga–Ga 4.70 → 4.22 (4.01 in the perfect crystal)"], "columns": "atom | place at x = 0, in Å from the defect's middle | move to x = 1, in Å | moments at x = 0 and 1, in μB | Bader charges likewise", "nearest_atoms": ["C1 | -0.01 -1.45 -1.44 | 0.01 -0.01 0.01 | 0.00 0.00 | -1.49 -1.49", "Ga1 | -1.41 -0.45 -0.46 | 0.02 -0.01 0.03 | 0.00 0.01 | 0.94 0.94", "Ga2 | -1.00 2.81 2.48 | 0.06 -0.01 -0.03 | 0.00 0.05 | 0.53 0.55", "Ga3 | 1.07 2.79 0.39 | -0.02 0.01 0.03 | 0.00 0.06 | 0.54 0.56", "Ga4 | 1.14 -2.62 -0.23 | 0.04 0.03 0.03 | 0.00 0.00 | 0.99 0.98", "Ga5 | 1.17 -0.20 -2.56 | 0.00 0.01 0.01 | 0.00 0.00 | 0.98 0.97", "Ga6 | -1.19 -2.64 -2.65 | 0.01 0.00 0.01 | 0.00 0.00 | 0.95 0.95", "Ga7 | 1.67 -0.20 3.09 | -0.35 0.34 -0.33 | 0.00 0.35 | 0.74 0.52", "As1 | 2.76 -1.43 1.33 | -0.04 0.04 0.05 | 0.00 0.06 | -0.81 -0.81", "As2 | -0.03 -1.42 4.29 | 0.05 0.03 -0.04 | 0.00 0.06 | -0.81 -0.81", "As3 | 2.87 1.49 4.30 | -0.05 -0.06 -0.05 | 0.00 0.05 | -0.81 -0.81", "Ga8 | 4.22 -2.81 2.83 | -0.04 0.03 -0.02 | 0.00 0.03 | 0.81 0.81"]}, "curves_in_HSE06": {"columns": "x | Q in u½Å | the cell's energy in eV above its own minimum, of C_As–v_As(0) | of C_As–v_As(-1). Brackets mark a point that the curve leaves out, as one charge's electrons are changing their state there or before it, and a dash one that wasn't obtained.", "points": ["-2.04 | -10.93 | 2.374 | –", "-1.53 | -8.20 | 1.318 | –", "-1.02 | -5.46 | 0.560 | –", "-0.51 | -2.73 | 0.130 | (0.694)", "0.00 | 0.00 | 0.000 | 0.441", "0.20 | 1.07 | 0.017 | 0.302", "0.40 | 2.14 | 0.067 | 0.177", "0.60 | 3.21 | 0.143 | 0.081", "0.80 | 4.28 | 0.244 | 0.020", "1.00 | 5.35 | 0.365 | 0.000", "1.51 | 8.08 | 0.767 | 0.134", "2.02 | 10.82 | 1.326 | 0.531", "2.53 | 13.55 | (2.086) | 1.204", "3.04 | 16.28 | (3.096) | 2.165"]}, "host_crystal": {"primitive_cell_Å": ["2.8340 -2.8341 0.0000", "-2.8340 0.0000 -2.8340", "2.8340 2.8341 0.0000"], "supercell_matrix": [[3, 6, 3], [3, 0, 3], [3, 0, -3]], "nearest_image_Å": 17, "means_over_directions_in_r²SCAN": {"optical_permittivity": 11.67, "static_permittivity": 13.6, "mean_longitudinal_optical_phonon_meV": 36}, "masses_of_one_band_and_valley_in_HSE06": {"electron": {"density_of_states": 0.061, "harmonic_mean": 0.061}, "hole": {"density_of_states": 0.58, "harmonic_mean": 0.13}}}, "notes_on_the_results": {"notes_with_values_in_HSE06_unless_they_name_another_method": ["This C_As–v_As(0) lies 0.02 eV above the lowest that was found at that charge, though at one k-point that may only reflect how it's turned. The level between the two charges' lowest states is at 1.14 eV from the valence band's edge.", "C_As–v_As(-1) is never the lowest charge (a negative U), by at least 0.01 eV: 0 and -2 are equal at 1.13 eV from the valence band's edge.", "In DD-r²SCAN and r²SCAN the level stops moving along the line before it reaches the valence band. An excited state, which an extended curve may follow, or other motions could still take it there, so this doesn't show that holes are captured slowly.", "In this host bonds that should be equal can come out slightly unequal. "]}, "run_times": ["HSE06 relaxation and search for lower electronic states in our DFT code, 3 runs (215 atoms): 32 to 38 s each on one H100.", "HSE06 in our DFT code: both charges' relaxations, the points of both curves, and the searches for lower electronic states (215 atoms): 324 s on one H100.", "HSE06 relaxation of the perfect supercell, and band edges in the primitive cell, in our DFT code (216 atoms): 14 s on one H200.", "HSE06 electron–phonon couplings with the band edges in our DFT code (215 atoms): 328 s on one H100.", "DD-r²SCAN in our DFT code: both charges' relaxations, the points of both curves, and the searches for lower electronic states (215 atoms): 396 s on one H100.", "DD-r²SCAN relaxation of the perfect supercell, and band edges in the primitive cell, in our DFT code (216 atoms): 16 s on one H200.", "HISS in our DFT code: both charges' relaxations, the points of both curves, and the searches for lower electronic states (215 atoms): 388 s on one H100.", "HISS relaxation of the perfect supercell, and band edges in the primitive cell, in our DFT code (216 atoms): 31 s on one H200.", "r²SCAN in our DFT code: both charges' relaxations, the points of both curves, and the searches for lower electronic states (215 atoms): 2,284 s on 32 vCPUs (AMD EPYC 9755).", "r²SCAN relaxation of the perfect supercell, and band edges in the primitive cell, in our DFT code (216 atoms): 43 s on 32 vCPUs (Intel Xeon)."]}